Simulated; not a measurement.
{"formula": "Sc3MoO7", "space_group": "C222_1", "property": "pair of antisites", "of": {"defect": "Mo and Sc on each other's sites", "charge": 0}, "method": {"name": "r²SCAN+U (U = 2.7 eV on Mo) supercell, relaxed in a fixed cell", "program": "dft", "known_error": "It wasn't checked against measurement; in our tests larger cells changed it by up to 0.52 eV, and may change it by more where the two atoms aren't neighbours or leave their sites."}, "notes": ["Only the neutral defect was calculated, though in a crystal with a gap a charged one may cost less.", "An element's sites are numbered in the order in which the structure lists them.", "The remaining notes are on the crystal's structure and ground state.", "The gap in r²SCAN+U may be too narrow, but a U on Mo or W can also open a gap in a crystal that is really a metal.", "r²SCAN+U can choose the wrong magnetic order, or give one to a crystal that really has none.", "A U can give moments to a compound with one d electron that really has none, as it does the metal SrVO₃, and VO₂, whose ions really pair."], "caution": "Some of these results are doubtful; see the notes after them.", "values": {"energy_to_exchange_two_nearby_atoms_eV": null}, "structure": {"cell": {"a": 7.177, "b": 9.969, "c": 7.013}, "sites": [["Sc", "4a", 0.0437, 0, 0], ["Sc", "8c", 0.2298, 0.2653, 0.7571], ["Mo", "4a", 0.5055, 0, 0], ["O", "4b", 0, 0.1299, 0.25], ["O", "4b", 0, 0.5872, 0.25], ["O", "4b", 0, 0.8596, 0.25], ["O", "8c", 0.188, 0.3685, 0.0436], ["O", "8c", 0.2114, 0.3763, 0.4702]], "relaxed_in": "r²SCAN+U (U = 2.7 eV on Mo)", "starting_structure": "a calculated one from the Alexandria database"}, "ground_state": {"method": "r²SCAN+U", "program": "dft", "energy_above_hull_meV_per_atom": 78, "magnetic_order": "ferromagnetic", "kind_of_order_is_decided_in_this_method": false}, "notes_on_the_results": {"notes": ["Those differ slightly, which adds to the error of any difference between the runs, and can by itself fail a check.", "Its energy isn't settled. Of the 21 atoms over 5.1 Å away, it moves 3 by more than the 0.5 Å that is allowed. The largest such move is O's 0.73 Å, so the supercell may be too small for it, or the crystal unstable. The crystal itself has a lower form, into which the defect lets it relax. With both atoms back on their own sites, the supercell of 88 atoms relaxes to 12 meV per atom under the crystal, or 1.06 eV in all. There O has moved furthest, by 0.41 Å, and to within 0.1 Å the space group is P2_12_12_1. It changes how the orbitals are filled over 5.1 Å away, so the supercell has left the crystal's state. In a supercell of 88 atoms that repeats every 10.0 Å, the calculation gave 0.40 eV for the exchange of Mo–Sc2 (3.40 Å). The swap is set against the supercell relaxed without it, which lies 1.06 eV under the undistorted crystal. A lone swap's energy in this crystal may be very different, so nothing here counts as a value. A learned potential (PET-OMat) finds the crystal itself ready to distort, as DFT does, so DFT started from the undistorted crystal. Other minima weren't looked for, and one may be lower.", "The remaining notes are on the crystal's structure and ground state.", "The magnetic order is undecided, since the lowest states are too close to rank with confidence.", "The gap depends on the order: in r²SCAN+U and on the same k-points, another state, with opposed spins and no net moment, has a gap that is 0.27 eV wider."]}, "run_times": {"this_property": ["The learned potential PET-OMat, relaxations of a supercell with an antisite pair (88 atoms, 4 defect positions): 65 s on 16 vCPUs (AMD EPYC).", "r²SCAN+U relaxation in a fixed cell (88 atoms, 9 k-points, spin-polarised, 17 steps): 37 min on 16 vCPUs (AMD EPYC).", "r²SCAN+U single point, 4 runs (88 atoms, 9 k-points, spin-polarised): 1.8 to 3.1 min each on 16 vCPUs (AMD EPYC), summing to 10 min.", "r²SCAN+U relaxation in a fixed cell, 4 runs (88 atoms, 9 k-points, spin-polarised): from 3.3 min (14 steps) to 10 min (28 steps) on 16 vCPUs (AMD EPYC), summing to 24 min.", "r²SCAN+U single point, 12 runs (88 atoms, spin-polarised): from 72 s (9 k-points) to 89 s (16 k-points) on 16 vCPUs (AMD EPYC), summing to 17 min.", "r²SCAN+U single point, 2 runs (22 atoms, spin-polarised): 13 s (36 k-points) and 43 s (64 k-points) on 4 vCPUs.", "Together these used 24 vCPU-hours.", "Its runs, timed or not, include those on the perfect crystal."]}}